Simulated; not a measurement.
{"formula": "Y2W2C3", "space_group": "C2/m", "property": "Bader charges", "method": {"name": "r²SCAN, with Bader's analysis of the density", "program": "our DFT code", "known_error": "In our tests on over 100 crystals, our DFT code's and VASP's mean charges of an element differed by 0.01 e in the median, and by about 0.3 e at most, in perchlorates, where our DFT code's match a calculation with all the electrons."}, "notes": ["A Bader charge is not an oxidation state: in a salt it's usually smaller, and in an alloy it also counts how the atoms share the space.", "Our own script averages the atoms' charges, and gives any maximum of the density on a bond between two like atoms of a non-metal or metalloid to those atoms.", "Electrons between the atoms, as in an electride, count as an atom's unless the density has a maximum there.", "The values leave out spin–orbit coupling."], "caution": "The crystal's structure or ground state is in some doubt; see the notes after the results.", "values": {"mean_charges_e": {"Y": 1.73, "W": 0.98, "C": -1.81}, "mean_basin_volumes_Å3": {"Y": 14.4, "W": 17.2, "C": 13.6}}, "structure": {"cell": {"a": 11.317, "b": 3.385, "c": 5.688, "beta": 107.23}, "sites": [["Y", "4i", 0.3866, 0, 0.6754], ["W", "4i", 0.1505, 0, 0.876], ["C", "2a", 0, 0, 0], ["C", "4i", 0.2721, 0, 0.24]], "relaxed_in": "r²SCAN", "starting_structure": "a guess, made by putting other elements into another crystal's structure, and relaxing or resizing it with learned potentials"}, "ground_state": {"method": "r²SCAN", "program": "our DFT code", "energy_above_hull_meV_per_atom": 37, "magnetic_order": "none"}, "notes_on_the_results": {"notes": ["The remaining notes are on the crystal's structure and ground state.", "The crystal lies 37 meV per atom above another structure of this formula, one from OQMD in space group C2/m too but with its atoms arranged differently."]}, "run_times": {"this_property": ["Our DFT code, r²SCAN single point with Bader charges (7 atoms, 972 k-points): 9 s on 16 vCPUs (AMD EPYC)."]}}